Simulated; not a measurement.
{"formula": "MoIr3Al2", "space_group": "P4/mmm", "property": "optical response and colour of a metal", "method": {"name": "r²SCAN", "program": "dft", "known_error": "In our tests on 21 metals, its reflectance near 633 nm missed the measured one by 4 percentage points in the median, but by 19 to 28 in copper, TiN and AuAl₂, and in an earlier test by 38 in VN."}, "notes": ["The spectrum is that of independent particles, without local fields or spin–orbit coupling. The free electrons' damping isn't calculated, but taken as 0.1 eV. The transitions between bands are smeared by 0.1 eV, and their lifetimes, which would smooth peaks and dips, are left out.", "A reflectance is a flat surface's at normal incidence, and the colour is that of its mirror reflection in daylight. They and ε are means over polarisations. The film is free-standing and has that mean ε, and the sunlight is AM1.5G. The sphere is far smaller than the wavelength, and a value for a range is a mean over photon energy. The dip is the lowest clear local minimum from 390 to 750 nm, and its place is only rough.", "The lowest plasmon is taken as the first energy at which ε₁ rises through zero with an ε₂ under 2, or under 5 if that zero is sharp."], "values": {"unscreened_plasma_energy_of_free_electrons_eV": 5.14, "least_unscreened_plasma_energy_over_polarisations_eV": 4.94, "polarisation_of_plasmon_and_onset": "none, as they are those of the mean ε", "lowest_plasmon_eV": null, "interband_onset_eV": null, "reflectance_percent": {"450 nm": 50, "550 nm": 57, "633 nm": 56, "650 nm": 56}, "permittivity_at_633_nm": {"ε1": 7.9, "ε2": 29}, "dip_in_reflectance": {"wavelength_nm": 430, "reflectance_percent": 49}, "interband_ε2": {"0.5 eV": 35, "0.75 eV": 21, "1 eV": 18, "1.25 eV": 19, "1.5 eV": 20, "2 eV": 28, "3 eV": 19, "5 eV": 9.0}, "colour_CIELAB": {"L*": 80, "a*": -2, "b*": 5, "C*": 6}, "sunlight_absorbed_by_an_opaque_piece_percent": 44, "daylight_through_a_10_nm_film_percent": 17, "width_of_hyperbolic_range_eV": 0.0, "absorption_of_a_small_sphere_in_water_um2_per_um3": {"400 to 700 nm": 11, "700 to 1350 nm": 5.1}, "mean_interband_ε2_from_800_to_2500_nm": 21}, "structure": {"cell": {"a": 2.882, "c": 10.006}, "sites": [["Mo", "1a", 0, 0, 0], ["Ir", "1d", 0.5, 0.5, 0.5], ["Ir", "2h", 0.5, 0.5, 0.1868], ["Al", "2g", 0, 0, 0.3437]], "relaxed_in": "r²SCAN", "starting_structure": "a calculated one from the Alexandria database"}, "ground_state": {"method": "r²SCAN", "program": "dft", "energy_above_hull_meV_per_atom": 21, "magnetic_order": "none"}, "notes_on_the_results": {"notes": ["The free electrons' plasma energy is 5.14 eV (5.2 across c and 4.9 along c). The mean ε₁ first rises through zero at 1.07 eV, but with an ε₂ of 20 that is too damped to count as a plasmon. The mean ε has no plasmon up to 24 eV.", "Up to 8 eV, the mean ε₂ of the transitions between bands has local peaks of 29 at 1.9 eV and 7.4 at 6.9 eV. It is already over 1 at 0.3 eV, the lowest energy that is looked at, so no onset is given.", "At 633 nm, depending on the polarisation, it reflects 53% across c and 62% along c, a contrast of 9 points.", "Between 0.5 and 5 eV, a small sphere of it in water absorbs with its most prominent peak at 1.12 eV, where its cross-section for each volume is 5.8 μm² per μm³ and ε is 0.23 + 17i for the polarisation that absorbs most. By 5 eV that cross-section has risen further, to 60. The sphere's plasmon needs ε₁ near −3.5 and a small ε₂.", "From 1.99 eV to 2.46 eV, ε₁ is negative for one polarisation and positive for another, and that is the widest of several such stretches. But to count as hyperbolic it has to be larger in size than ε₂ in both, and no such range is 0.05 eV wide. Within that stretch it comes nearest at 2.16 eV, where ε is 10 + 27i across c and −3.0 + 25i along c."]}, "run_times": {"this_property": ["r²SCAN single point with independent-particle optics (6 atoms, 726 k-points, 363-point k-mesh for the optics, 83 bands, k·p interpolation between the k-points): 47 s on 4 vCPUs (AMD EPYC)."]}}